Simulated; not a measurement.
{"formula": "Sr6BiAl(BO3)6", "space_group": "R-3", "property": "lattice thermal conductivity", "of": {"temperature_K": 300}, "method": {"name": "the phonons' Boltzmann equation with three-phonon, four-phonon and isotope scattering, and wave-like tunnelling between branches, on forces from r²SCAN", "program": "The DFT code, phono3py 4.13 and FourPhonon 1.3, with our own scripts for the force constants", "known_error": "In our test of r²SCAN near 300 K on 44 crystals that are bonded in three dimensions, it lay typically 13% above single crystals' measured values and 50% above polycrystals', and one in ten was off by a factor of 2."}, "notes": ["The crystal is taken as perfectly ordered, and any mixing of its elements on one kind of site, as in a solid solution, would usually lower the conductivity, and greatly if their masses differ widely.", "The conductivity is a mean over directions, for the perfect lattice as it is at 0 K, whether or not that survives to this temperature.", "The force constants were fitted to the forces in 48 randomly displaced supercells, with Born charges found by perturbation theory with r²SCAN.", "The strongest bonds set the cubic forces' share, which says little of a loosely held atom.", "The carriers' medians are weighted by the heat that each mode carries, and that of the free path needn't be the product of the other two. These medians follow whichever modes still carry the heat, so more scattering can raise them.", "Branches are counted from the lowest at each wavevector.", "The phonons' mesh has 135 wavevectors, and a listed mode's share of the heat is that of all its equivalent wavevectors together. The modes nearest Γ also stand for the longer waves that the mesh misses, so their shares, and those of the lowest frequencies, depend on the mesh.", "Tunnelling between branches is in the conductivity, and is left out of the shares of the heat and of the medians.", "The grains' walls are taken to scatter every phonon. The values by axis within one grain have the bulk crystal's tunnelling.", "An element's sites are numbered in the order in which the structure lists them.", "Wavevectors q are in the reciprocal axes of the conventional cell.", "The vibrations are calculated without spin–orbit coupling, which can shift them with such heavy atoms.", "The remaining notes are on the crystal's structure and ground state.", "With spin–orbit coupling a gap in r²SCAN is usually too narrow, so it needn't be nearer the real one than the gap without."], "structure": {"cell": {"a": 12.234, "c": 9.146}, "sites": [["Sr", "18f", 0.0419, 0.472, 0.3039], ["Bi", "3a", 0, 0, 0], ["Al", "3b", 0, 0, 0.5], ["B", "18f", 0.0572, 0.1914, 0.2471], ["O", "18f", 0.0073, 0.2619, 0.1965], ["O", "18f", 0.0322, 0.866, 0.1572], ["O", "18f", 0.0386, 0.1485, 0.3896]], "relaxed_in": "r²SCAN", "starting_structure": "a calculated one from the Materials Cloud three-dimensional crystals database, as copied in the data set Massive Atomic Diversity"}, "values": {"conductivity_W_per_m_K": 1.6, "conductivity_by_axis_W_per_m_K": {"a": 1.5, "b": 1.5, "c": 1.8}, "isotopically_pure_conductivity_W_per_m_K": 1.6, "conductivity_in_100_nm_grains_W_per_m_K": 1.4, "conductivity_by_axis_within_one_100_nm_grain_W_per_m_K": {"a": 1.3, "b": 1.3, "c": 1.5}, "frequency_below_which_heat_is_carried_in_100_nm_grains_cm-1": {"50%": 53, "90%": 187}, "percent_of_heat_by_the_lowest_three_branches_in_100_nm_grains": 71, "lattice_thermal_diffusivity_mm2_per_s": 0.72, "isochoric_heat_capacity_MJ_per_m3_K": 2.28, "heat_carriers": {"median_free_path_nm": 21, "median_speed_km_per_s": 2.7, "median_lifetime_ps": 5.7, "percent_of_heat_capacity_that_carries_half_the_heat": 0.48}, "frequency_below_which_heat_is_carried_cm-1": {"50%": 50, "90%": 157}, "percent_of_heat_by_frequency_cm-1": {"0 to 25": 5, "25 to 50": 43, "50 to 75": 28, "75 to 100": 4, "100 to 125": 5, "125 to 150": 3, "150 to 175": 2, "175 to 200": 1, "200 to 225": 1, "225 to 250": 1, "over 250": 5}, "percent_of_heat_by_branch": {"1": 24, "2": 32, "3": 21, "4": 1, "5": 1, "6": 1, "7 to 96": 21}, "modes_that_carry_the_most_heat": [{"branch": 3, "at": "q = (1/3, 0, 0)", "equivalent_wavevectors": 6, "frequency_cm-1": 54, "speed_km_per_s": 4.7, "lifetime_ps": 5.7, "percent_of_heat": 9.4}, {"branch": 2, "at": "q = (0, 1/3, 1/5)", "equivalent_wavevectors": 6, "frequency_cm-1": 39, "speed_km_per_s": 2.8, "lifetime_ps": 15, "percent_of_heat": 7.2}, {"branch": 1, "at": "q = (1/3, 0, 0)", "equivalent_wavevectors": 6, "frequency_cm-1": 29, "speed_km_per_s": 2.7, "lifetime_ps": 12, "percent_of_heat": 6.9}, {"branch": 2, "at": "q = (1/3, 0, 0)", "equivalent_wavevectors": 6, "frequency_cm-1": 33, "speed_km_per_s": 3.0, "lifetime_ps": 9.5, "percent_of_heat": 6.5}, {"branch": 1, "at": "q = (0, 1/3, 1/5)", "equivalent_wavevectors": 6, "frequency_cm-1": 38, "speed_km_per_s": 2.7, "lifetime_ps": 13, "percent_of_heat": 5.8}, {"branch": 3, "at": "q = (0, 0, 1/5)", "equivalent_wavevectors": 2, "frequency_cm-1": 45, "speed_km_per_s": 5.8, "lifetime_ps": 9.8, "percent_of_heat": 5.8}, {"branch": 2, "at": "q = (1/3, 0, 1/5)", "equivalent_wavevectors": 6, "frequency_cm-1": 39, "speed_km_per_s": 2.8, "lifetime_ps": 11, "percent_of_heat": 5.2}, {"branch": 1, "at": "q = (0, 0, 1/5)", "equivalent_wavevectors": 2, "frequency_cm-1": 22, "speed_km_per_s": 2.9, "lifetime_ps": 18, "percent_of_heat": 2.6}], "heat_capacity_weighted_anharmonic_linewidth_percent_of_frequency": 3.3, "cubic_forces_at_classical_thermal_displacements_percent_of_harmonic": 13, "four_phonon_percent_of_heat_carrying_phonons_scattering": 9, "tunnelling_percent_of_conductivity": 25}, "ground_state": {"method": "r²SCAN", "program": "dft", "energy_above_hull_meV_per_atom": 0, "magnetic_order": "none"}, "notes_on_the_results": {"notes": ["The conductivity would be 8% higher without four-phonon scattering, and unchanged in the relaxation-time approximation.", "Our own correction for the longest sound waves, which phono3py's mesh samples poorly, gives 17% of the conductivity.", "Tunnelling isn't calculated again for the mean values without four-phonon scattering, with one isotope of each element and in grains, but is held at 0.41 W/(m K).", "By the fitted force constants, the lowest optical mode at Γ is 83 cm⁻¹, moving the atoms mostly perpendicular to c, with 54% of its kinetic energy on Bi, 32% on Sr and 12% on O; and the lowest mode of the waves that double the cell, at q = (1/2, 0, 1/2), is 54 cm⁻¹, moving the atoms mostly perpendicular to c, with 55% of its kinetic energy on Bi, 29% on Sr and 14% on O (10% on O2).", "A separate calculation of its harmonic spectrum, by frozen waves, found no imaginary mode at its own wavevectors.", "The remaining notes are on the crystal's structure and ground state.", "Without spin–orbit coupling, a wide gap in r²SCAN of an oxide of Bi is typically within about 10% of the measured edge of absorption."]}, "run_times": {"this_property": ["Drawing of randomly displaced supercells: 3 s on 4 vCPUs (Intel Xeon).", "r²SCAN single point, 50 runs: from 12 s (128 atoms, 2 k-points) to 51 s (160 atoms, 2×2×2 k-mesh) on 16 vCPUs, summing to 17 min.", "r²SCAN single point, 2 runs (96 atoms, 2 k-points): 21 to 27 s each on 4 vCPUs (AMD EPYC).", "r²SCAN DFPT permittivity and Born charges with their ground state (32 atoms, 3×3×3 k-mesh, further k-points of its own for the field's response): 20 s on 16 vCPUs (AMD EPYC).", "phono3py and FourPhonon, phonon Boltzmann transport with three-phonon scattering and randomly sampled four-phonon processes, after a fit of force constants to given forces (32 atoms, 135 three-phonon q-points): 5.7 min on 16 vCPUs (AMD EPYC).", "Together these used 6.2 vCPU-hours."]}}